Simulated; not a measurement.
{"formula": "Ba2TiS4", "space_group": "P2_1/m", "property": "point defect", "of": {"defect": "Cl on S's site", "site": ["S", "2e", 0.63, 0.25, 0.9462]}, "method": {"name": "r²SCAN+rVV10 supercell at one k-point, searched from several starting structures in PBEsol, corrected for its size, and set against HSE06's band edges", "program": "VASP 6.6.1, with our DFT code for the band edges and the permittivity, our DFT code for the search for higher spins, and pydefect 0.10.1 for the correction"}, "notes": ["The remaining notes are on the crystal's structure and ground state.", "The gap in r²SCAN+rVV10 is typically 20 to 30% too narrow, by our tests."], "caution": "Some of these results are doubtful; see the notes after them.", "structure": {"cell": {"a": 6.809, "b": 6.763, "c": 8.972, "beta": 109.54}, "sites": [["Ba", "2e", 0.2054, 0.25, 0.0388], ["Ba", "2e", 0.299, 0.25, 0.5794], ["Ti", "2e", 0.791, 0.25, 0.2116], ["S", "2e", 0.5777, 0.25, 0.3582], ["S", "2e", 0.63, 0.25, 0.9462], ["S", "4f", -0.0097, 0.0059, 0.7241]], "relaxed_in": "r²SCAN+rVV10", "starting_structure": "a calculated one from the Alexandria database"}, "values": {"host_band_gap_eV": 3.3, "stable_charges": null, "transition_levels": [{"charges": "+1/0", "above_valence_band_eV": 2.5, "below_conduction_band_eV": 0.81}], "formation_energy_with_fermi_level_at_valence_band_top_eV": {"+1": -0.97, "0": 1.52}, "formation_energy_with_fermi_level_in_mid_gap_eV": 0.68, "growth_for_these_energies": {"favours_the_defect": "most", "chemical_potentials_from_elements_at_0_K_eV": {"Cl": -2.74, "S": -1.42}, "in_equilibrium_with": ["solid Ba₃TiS₅ from the Materials Project", "solid BaCl₂ from the Materials Project", "solid BaTi₁₂S₁₆ (structure by analogy)"]}, "unpaired_electrons": {"+1": 0, "0": 1}, "capture_of_a_carrier": {"charge_before": 0, "captures": "hole", "zero_phonon_line_eV": 2.5, "relaxation_energy_eV": 0.54, "mean_phonon_energy_meV": 33, "huang_rhys_factor": null, "classical_barrier_to_nonradiative_capture_eV": null, "emission_peak_if_radiative_eV": 1.95, "emission_width_at_300_K_eV": 0.42}}, "ground_state": {"method": "r²SCAN+rVV10", "program": "our DFT code", "energy_above_hull_meV_per_atom": 0, "magnetic_order": "none"}, "notes_on_the_results": {"notes": ["Charges from +1 to −1 were calculated, in a supercell of 56 atoms whose images lie 11.5 Å apart. There, at one mean-value k-point, away from Γ, VASP relaxed eleven defect structures with PBEsol, and then, with r²SCAN+rVV10, the best at each charge that the defect held. A relaxation stops, often at its first step in the second functional, once it is predicted to gain under 4 meV more in the first or 8 meV in the second, and that gain is counted. One that runs out of steps may have up to 50 meV left. The size correction (after Kumagai and Oba) uses a static permittivity of 9.8 to 15.8 by axis. Of three sites it is on the one that is lowest at a charge of +1, by 0.03 and 0.04 eV in PBEsol. Its other charges were started only there, and on another site its levels may differ.", "Aligned by the mean electrostatic potential, HSE06's valence-band top lies 0.35 eV below r²SCAN+rVV10's, and its conduction-band bottom 0.33 eV above r²SCAN+rVV10's, whose gap is 2.62 eV with the supercell's settings. Unless it is said below, a deep level stays put while those edges move, so its depth changes by that edge's shift.", "At a charge of +1, it has 1 Ti at 2.35 Å and 2 Ba at 3.32 Å, where S had 1 Ti at 2.26 Å and 2 Ba at 3.26 to 3.31 Å. At a charge of 0, with one unpaired electron and 80% of the atoms' spin on one Ti, it has 1 Ti at 2.42 Å and 2 Ba at 3.23 to 3.31 Å, where S had 1 Ti at 2.26 Å and 2 Ba at 3.26 to 3.31 Å.", "Where a closed shell's last filled and first empty orbitals lay close in energy and were at least partly localised, our DFT code relaxed it in r²SCAN+rVV10 both without spin and as a triplet. For the charge of −1, where they lay 0.11 eV apart, the triplet puts an electron into the conduction band, and so isn't counted as a state of the defect; its total energy is 0.26 eV lower than the closed shell's. With the true, wider gap the defect might hold such a triplet, so the spin at −1 is unsure in r²SCAN+rVV10. No state with opposed spins and no net moment was sought.", "For the charge of −1 the higher spin is passed over only for how its spread carriers are counted. With the true, wider gap the defect might hold them otherwise than in r²SCAN+rVV10, and that spin might then be the lower. So the energy at a charge of −1 turns on that, and isn't settled. That leaves the list of stable charges unsettled.", "At a charge of 0 the defect can capture a hole from the valence-band top, which frees 2.50 eV. The atoms then move, by 3.3 amu^½ Å in mass-weighted distance, and give 0.54 eV to phonons, so the emission peaks at 1.95 eV. Of that relaxation, 0.19 eV is the correction for the cell's size, mostly for the ions' polarisation beyond it. The motion and its forces are only those within the cell. By the forces that set off that motion, the phonons' mean energy is 33 meV. That makes the band 0.31 eV wide at half its height in the cold, and 0.42 eV at 300 K. The classical barrier to capture and the Huang–Rhys factor are too sensitive to the small forces that were left on the initial structure to be given. Any error in HSE06's gap passes into these energies. Stiff modes rule the phonons' mean energy, so a Huang–Rhys factor made from it would be a lower bound. The hole is taken from its band's edge, though by this method it first traps itself in this crystal, by perhaps 0.19 eV, which would lower the zero-phonon line by as much. In our tests in GaN, this method's emission peaks were 0.15 to 0.9 eV too low.", "At a charge of −1 the extra electrons spread widely from each of the search's usual starting structures that settled in PBEsol, whose conduction band lies too low. So three distorted starting structures were relaxed again at a k-point where that band lies 0.10 eV higher. None gave a settled structure with those electrons localised in the gap. A DX centre isn't ruled out.", "This method gives each carrier all of its band edge's move from r²SCAN to HSE06, or none of it, though a carrier may really take a part. Carriers in a wide orbital are given all of it, which raises the calculated state by 0.7 eV at a charge of −1, and may be too much. So the energy at a charge of −1 turns on that, and isn't settled.", "These numbers aren't settled, and are only for information. The charges that came out stable are +1 and 0. With the Fermi level at the valence-band top, the formation energy came out at 5.47 eV at a charge of −1.", "Cl₂ is taken as no richer than at 1000 K and 1 bar, and all else is at 0 K. With the Fermi level less than 0.97 eV above the valence-band top its energy is below zero, so it would form until it had pushed the Fermi level back.", "Only the nearest neighbours are listed, so longer bonds may be left out. HSE06 often makes so wide a gap too narrow, by a few tenths of an eV or, in the widest, by over 2 eV, so levels may lie further from one edge or both than is given, and one just inside the true gap may be missed. The edges' error also passes into the formation energies of charged states, and of those with a shallow or localised carrier.", "Another form of this crystal is 3 meV per atom lower, so this one may be unstable to a distortion that this supercell can't hold."], "on_the_method": {"known_error": "Twenty donors' levels were 0.15 eV from measured ones on average, but the seven deeper than 0.1 eV were 0.4 off and the worst 1.4; formation energies were 0.5 eV off for Schottky and Frenkel pairs, nearly all in halides, and a like calculation of neutral oxygen vacancies was 0.8 eV off."}}, "run_times": {"this_property": ["Our DFT code, r²SCAN single point, 2 runs (14 atoms): 12 s (24 k-points) and 25 s (96 k-points) on 4 vCPUs (AMD EPYC).", "Our DFT code, r²SCAN single point with band energies, 3 runs (14 atoms, 24 k-points): from 9 s (bands at 50 k-points) to 17 s (bands at 86 k-points) on 16 vCPUs (AMD EPYC), summing to 36 s.", "Our DFT code, r²SCAN single point with band energies (14 atoms, 24 k-points, bands at 10 k-points): 15 s on 4 vCPUs (AMD EPYC).", "Our DFT code, HSE06 single point with band energies (14 atoms, 24 k-points, bands at 3 k-points): 2.7 min on 16 vCPUs (AMD EPYC).", "Our DFT code, r²SCAN single point with band energies (14 atoms, 72 k-points, bands at 4 k-points): 21 s on 4 vCPUs (Intel Xeon).", "Our DFT code, r²SCAN DFPT Γ-point phonons, permittivity and Born charges with their ground state (14 atoms, 40 k-points, further k-points of its own for the field's response): 42 s on 16 vCPUs (AMD EPYC).", "pydefect, finite-size charge corrections, 14 runs: 2 to 3 s each on 4 vCPUs (Intel Xeon), summing to 30 s.", "Our DFT code, r²SCAN+rVV10 relaxation of a supercell's atoms, to compare its spins, 2 runs (56 atoms, 1 k-point): 2.0 min (3 steps) and 7.1 min (spin-polarised, 4 steps) on 4 vCPUs (Intel Xeon).", "Its runs, timed or not, include those on the perfect crystal, and any on an element, but not those behind its hull of competing phases."]}}